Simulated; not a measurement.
{"formula": "BaGa2Te4", "space_group": "Cccm", "property": "electric field gradients and quadrupole couplings", "method": {"name": "r²SCAN+rVV10", "program": "dft", "known_error": "In our tests on 74 crystals, 83 quadrupole couplings of various elements lay typically 10% from the measured ones, and within 25% four times in five, though small ones can be far off."}, "notes": ["The gradients are for atoms at rest. Vzz is the tensor's principal value of largest size. A coupling is the size of eQVzz/h, for the isotope's tabulated quadrupole moment Q (Stone, IAEA, INDC(NDS)-0833, 2021). A site's number counts its element's sites in the structure's order.", "Spin–orbit coupling is left out, which can move the gradients at and beside Te. In our tests it moved some heavy elements' by next to nothing, and Bi's in Bi₂Se₃ by over half.", "The remaining notes are on the crystal's structure and ground state.", "Without spin–orbit coupling, a narrow gap in r²SCAN+rVV10 of a compound of Sb, Te, Hg or Tl can be too wide as well as too narrow.", "With spin–orbit coupling a gap in r²SCAN+rVV10 is usually too narrow, so it needn't be nearer the real one than the gap without."], "values": {"sites": {"Ba": {"Vzz_1e21_V_per_m2": 3.7, "asymmetry": 0.35, "isotope": "137Ba", "quadrupole_coupling_size_MHz": 21.1, "highest_NQR_line_MHz": 10.8}, "Ga": {"Vzz_1e21_V_per_m2": -0.73, "asymmetry": 0.36, "Vzz_axis": "at 37° to its shortest bond (to Te)", "isotope": "69Ga", "quadrupole_coupling_size_MHz": 3.0, "highest_NQR_line_MHz": 1.53}, "Te1": {"Vzz_1e21_V_per_m2": -36.4, "asymmetry": 0.39}, "Te2": {"Vzz_1e21_V_per_m2": -36.6, "asymmetry": 0.41}}}, "structure": {"cell": {"a": 6.743, "b": 12.023, "c": 12.06}, "sites": [["Ba", "4a", 0, 0, 0.25], ["Ga", "8l", 0.0007, 0.2551, 0], ["Te", "8k", 0.25, 0.25, 0.1686], ["Te", "8l", 0.2433, 0.9186, 0]], "relaxed_in": "r²SCAN+rVV10", "starting_structure": "a calculated one from the Alexandria database"}, "ground_state": {"method": "r²SCAN+rVV10", "program": "dft", "energy_above_hull_meV_per_atom": 0, "magnetic_order": "none"}, "notes_on_the_results": {"notes": ["By Löwdin's projections, Ga's p orbital along the axis of Vzz holds 0.60 electrons, and the two across it 0.63 each on average. These counts move charge from anions to cations, so they compare only between sites with like neighbours, and to about 0.03 electron. In our tests an imbalance of under 0.2 electron followed the gradient poorly."]}, "run_times": {"this_property": ["r²SCAN+rVV10 single point with electric field gradients (14 atoms, 108 k-points): 17 s on 16 vCPUs (AMD EPYC).", "r²SCAN+rVV10 single point (14 atoms, 108 k-points): 18 s on 16 vCPUs (AMD EPYC).", "Together these used 9.3 vCPU-minutes."]}}